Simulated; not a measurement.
{"formula": "CaTeO3", "space_group": "P2_1/c", "property": "band gap under pressure", "method": {"name": "r²SCAN, from cells of slightly less and more volume with the shape and atoms relaxed, at 0 K", "program": "dft", "known_error": "In our tests of r²SCAN on nine mostly stiff crystals without moments, the gap's dE/d ln V was on average 1.0 eV from the measured one and its dE/dP 7 meV per GPa, though a soft crystal's error per GPa can be many times that."}, "notes": ["The slopes leave out spin–orbit coupling, which can change them.", "The remaining notes are on the crystal's structure and ground state.", "A real form can lie above another if it is made at high pressure or temperature. DFT can also misrank two forms, as r²SCAN puts rutile above anatase, and hcp Co above bcc.", "The gap in r²SCAN is typically 20 to 30% too narrow, by our tests."], "caution": "The crystal's structure or ground state is in some doubt; see the notes after the results.", "values": {"gap_slope_with_pressure_meV_per_GPa": -259, "gap_slope_with_log_volume_eV": 6.4, "least_direct_gap_slope_with_log_volume_eV": 6.4, "hydrostatic_bulk_modulus_GPa": 24.7}, "structure": {"cell": {"a": 8.51, "b": 5.687, "c": 22.642, "beta": 110.7}, "sites": [["Ca", "4e", 0.0046, 0.1551, 0.3163], ["Ca", "4e", 0.021, 0.2304, 0.0587], ["Ca", "4e", 0.2963, 0.1709, 0.2237], ["Te", "4e", 0.2566, 0.6618, 0.336], ["Te", "4e", 0.3093, 0.2467, 0.4875], ["Te", "4e", 0.3263, 0.7329, 0.1255], ["O", "4e", 0.0771, 0.7405, 0.8589], ["O", "4e", 0.1473, 0.5846, 0.6292], ["O", "4e", 0.154, 0.0707, 0.7757], ["O", "4e", 0.193, 0.0082, 0.0082], ["O", "4e", 0.1631, 0.0216, 0.4976], ["O", "4e", 0.2079, 0.6023, 0.7744], ["O", "4e", 0.2367, 0.046, 0.6454], ["O", "4e", 0.245, 0.2753, 0.4006], ["O", "4e", 0.4689, 0.6582, 0.7046]], "relaxed_in": "r²SCAN", "starting_structure": "a measured one from the Crystallography Open Database"}, "ground_state": {"method": "r²SCAN", "program": "dft", "energy_above_hull_meV_per_atom": 15, "band_gap_eV": 3.6, "band_gap_with_spin_orbit_eV": 3.6, "magnetic_order": "none"}, "notes_on_the_results": {"notes": ["With 2% less and more volume (steps of 0.02 in ln V), and the shape and atoms relaxed, the pressure changes by +0.53 and −0.46 GPa, which is a bulk modulus of 24.7 GPa. Each 1% of volume changes a by 0.72%, b by 0.08% and c by 0.19%, and the angles too.", "The r²SCAN gap changes by −130 meV when squeezed and by +126 meV when stretched, so dE/d ln V is 6.40 eV and dE/dP is −259.4 meV per GPa.", "The gap stays direct, so the least direct gap has nearly the same slope.", "The remaining notes are on the crystal's structure and ground state.", "The crystal lies 15 meV per atom above another structure of this formula, in space group P4_3."]}, "run_times": {"this_property": ["r²SCAN relaxation in a fixed cell, 9 runs (60 atoms, 50 k-points): from 66 s (4 steps) to 2.0 min (7 steps) on 16 vCPUs (AMD EPYC), summing to 14 min.", "r²SCAN single point with band energies, 3 runs (60 atoms, 12 k-points, bands at 31 k-points): 35 to 43 s each on 16 vCPUs (AMD EPYC), summing to 2.0 min.", "Together these used 4.3 vCPU-hours."]}}